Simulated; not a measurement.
{"formula": "K2CrF6", "space_group": "P6_3mc", "property": "band gap", "method": {"name": "HSE06, without phonons or spin–orbit coupling", "program": "dft", "known_error": "In our tests on 44 magnetic insulators of 3d metals, HSE06 missed the measured gap, mostly an edge of absorption, by 0.7 eV on average, and was usually too wide."}, "notes": ["The least direct gap is taken within one spin.", "Excitations within a partly filled d shell can absorb light far below this gap.", "The remaining notes are on the crystal's structure and ground state.", "r²SCAN+U can choose the wrong magnetic order, or give one to a crystal that really has none."], "caution": "The crystal's structure or ground state is in some doubt; see the notes after the results.", "structure": {"cell": {"a": 5.7, "c": 9.238}, "sites": [["K", "2a", 0, 0, 0], ["K", "2b", "1/3", "2/3", 0.2272], ["Cr", "2b", "1/3", "2/3", 0.8424], ["F", "6c", 0.1785, 0.8215, 0.7343], ["F", "6c", 0.4827, 0.5173, 0.9596]], "relaxed_in": "r²SCAN+U (U = 1 eV on Cr)", "starting_structure": "a calculated one from the Open Quantum Materials Database"}, "values": {"band_gap_eV": 3.28, "gap_type": "indirect", "valence_top_at": "M", "conduction_bottom_at": "Γ", "least_direct_gap_eV": 3.36, "least_direct_gap_at": "M", "sizes_of_the_largest_moments_within_atomic_spheres_μB": {"Cr": 1.63}}, "ground_state": {"method": "r²SCAN+U", "program": "dft", "energy_above_hull_meV_per_atom": 6, "band_gap_eV": 1.2, "magnetic_order": "ferromagnetic", "kind_of_order_is_decided_in_this_method": false}, "notes_on_the_results": {"notes": ["Both edges belong to the majority spin.", "The remaining notes are on the crystal's structure and ground state.", "The crystal lies 6 meV per atom above another structure of this formula, one from OQMD in space group P-3m1.", "The magnetic order is undecided, since the lowest states are too close to rank with confidence."]}, "run_times": {"this_property": ["HSE06 single point with band energies (18 atoms, 48 k-points, bands at 4 k-points, spin-polarised): 1.7 min on 16 vCPUs (Intel Xeon)."]}}